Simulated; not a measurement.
{"formula": "Ag2CuCoO4", "space_group": "P2/m", "property": "refractive index and optical absorption", "method": {"name": "r²SCAN+U by independent particles, moved to HSE06's gap, without excitons, local fields, phonons or spin–orbit coupling", "program": "dft"}, "notes": ["The onsets share the error of HSE06's gap. In our tests on nine magnetic oxides of copper, HSE06's gap was always wider than the measured one, by 1.4 eV on average.", "The remaining notes are on the crystal's structure and ground state.", "r²SCAN binds monovalent Cu in oxides too weakly against divalent Cu and the metal, by about 0.1 eV for each Cu atom in our test against measurement. So it makes Cu₂O unstable against CuO and Cu, though the real one is stable.", "r²SCAN+U can choose the wrong magnetic order, or give one to a crystal that really has none."], "caution": "Some of these results are doubtful; see the notes after them.", "structure": {"cell": {"a": 5.057, "b": 2.907, "c": 6.364, "beta": 105.42}, "sites": [["Ag", "1a", 0, 0, 0], ["Ag", "1e", 0.5, 0.5, 0], ["Cu", "1f", 0, 0.5, 0.5], ["Co", "1g", 0.5, 0, 0.5], ["O", "2m", 0.124, 0, 0.3389], ["O", "2n", 0.3968, 0.5, 0.6593]], "relaxed_in": "r²SCAN+U (U = 2.3 eV on Co)", "starting_structure": "a calculated one, made by putting other elements into a structure from the Materials Project or the Crystallography Open Database and relaxing it with the learned potential PET-OMat"}, "values": {"refractive_index_at_long_wavelengths": 2.9, "electronic_permittivity": 8.42, "refractive_index_at_589_nm": 3.48, "refractive_index_at_589_nm_by_polarisation": {"perpendicular to the ab plane": 3.22, "along b": 3.45, "along a": 3.76}, "birefringence_at_long_wavelengths": 0.259, "birefringence_at_589_nm": 0.541, "abbe_number": null, "onset_of_direct_absorption_at_1_per_μm_eV": 2.32, "onset_above_band_gap_eV": 0.95, "onset_of_direct_absorption_at_10_per_μm_eV": 2.43, "direct_absorption_at_589_nm_per_μm": 0.49, "efficiency_of_an_ideal_solar_cell_0.5_μm_thick_by_direct_absorption_percent": 11.4}, "ground_state": {"method": "r²SCAN+U", "program": "dft", "energy_above_hull_meV_per_atom": 1, "magnetic_order": "antiferromagnetic"}, "notes_on_the_results": {"notes": ["The shift to HSE06's gap, of 1.43 eV, is probably set by d or f levels. It would then be false for the other transitions, and this spectrum far from the real one.", "Every transition is moved up by 1.43 eV, which makes the least direct gap 1.87 eV, as in HSE06. The band gap in HSE06 is 1.37 eV, and without phonons nothing is absorbed between the two.", "The transition across r²SCAN+U's least direct gap is weak: its Kane energy 2|p|²/m is 0.04 eV, as a mean over polarisations. The first transition at that point whose mean Kane energy is 1 eV or more lies 0.69 eV higher.", "Direct absorption that is under 1 per μm, but can still matter in a thick piece, begins at the least direct gap of 1.87 eV.", "Some polarisation reaches 1 per μm at 1.92 eV, and at 2.37 eV all of them do, a spread of 0.45 eV. The first polarisation lies along b and the last perpendicular to the ab plane, 90° apart. In between, the strongest absorption falls back to 0.94 per μm, at 2.25 eV.", "Up to 9 eV, the mean ε₂, smoothed by 0.1 eV, has peaks of 16 at 2.7 eV and 10 at 5.4 eV.", "Light of 589 nm lies above the direct gap, so the index there is the real part of a complex one, which we haven't tested and which can change fast with the wavelength. The mean index rises by 1.3123 from 656 to 486 nm, for an Abbe number of 1.9, which doesn't count, since the crystal absorbs at or near those wavelengths.", "Sunlight (AM1.5G) offers 33.8 mA/cm² above the band gap of 1.37 eV, of which a film 500 nm thick on a mirror, with no reflection at its front, absorbs 11.8 by direct transitions. With only the radiative loss of a perfect absorber with that gap, a film's efficiency would be 11.4%. With so indirect a gap a real film also absorbs with a phonon's help, as silicon does, and could be far more efficient. That is as uncertain as the absorption near the edge.", "The shift exceeds the gap that it corrects, so the strength of the absorption near the edge is uncertain. Where that absorption is strong, the index is uncertain too, even at long wavelengths. In a magnet one shift for all transitions is crude, and those within an ion's own shell, which colour many such crystals, are missing.", "If this gap lies between the filled and the empty d levels of Co, HSE06 may overstate it, since in pyrite it sets such levels over 1 eV farther apart than GW does (Zhang and Jiang, 2021, Front. Chem. 9, 747972). The onsets would then be too high, and the index too low.", "The remaining notes are on the crystal's structure and ground state.", "The crystal has moments on Cu, which has no U, and in our tests on such compounds the gap in r²SCAN+U was typically a third of HSE06's."], "on_the_method": {"known_error": "In our test on pyrite, in which so large a shift was set by d levels, this method put the edge of absorption over 1 eV too high."}}, "run_times": {"this_property": ["HSE06 single point with band energies (16 atoms, 48 k-points, bands at 5 k-points, spin-polarised): 41 s on 16 vCPUs (AMD EPYC).", "r²SCAN+U single point with independent-particle optics (16 atoms, 210 k-points, 105-point k-mesh for the optics, 151 bands, k·p interpolation between the k-points, spin-polarised): 56 s on 16 vCPUs (AMD EPYC).", "r²SCAN+U single point with independent-particle optics (16 atoms, 210 k-points, 1 k-point for the optics, 29 empty bands, spin-polarised): 54 s on 16 vCPUs (AMD EPYC).", "Together these used 40 vCPU-minutes."]}}